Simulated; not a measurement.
{"formula": "V2Fe3Pt4", "space_group": "C2/m", "property": "plasma frequency and Fermi velocity", "method": {"name": "r²SCAN", "program": "The DFT code and BoltzTraP2 26.3.1", "known_error": "In our tests on 28 metals, its plasma frequencies missed the measured ones by 13% in the median and were mostly too high, most of all in the magnets Fe and FeSn, at 1.7 and 2.6 times the measured."}, "notes": ["BoltzTraP2 interpolated the bands from 1320 irreducible k-points. The sums over the Fermi surface are at 300 K, without spin–orbit coupling. The plasma frequency is Drude's, unscreened. All electrons are taken to have one mean free path λ, which isn't calculated. Correlations that make electrons heavier are left out.", "These are the figures of the magnetic order that is given, and can change much with that order.", "The remaining notes are on the crystal's structure and ground state.", "r²SCAN puts the magnetic metals Cr, Fe and Co too low in energy beside many of their compounds, so one that has been made can seem unstable, most of all where that element is among its competing phases.", "r²SCAN can give a metal moments that are too large, or that the real one lacks, and can choose the wrong order."], "structure": {"cell": {"a": 8.556, "b": 3.871, "c": 8.013, "beta": 108.99}, "sites": [["V", "4i", 0.3229, 0, 0.7678], ["Fe", "2a", 0, 0, 0], ["Fe", "4i", 0.3392, 0, 0.4468], ["Pt", "4i", 0.0119, 0, 0.3335], ["Pt", "4i", 0.3357, 0, 0.1109]], "relaxed_in": "r²SCAN", "starting_structure": "a calculated one from the Alexandria database"}, "values": {"plasma_frequency_eV": 3.48, "rms_fermi_velocity_1e5_m_per_s": 3.58, "resistivity_times_mean_free_path_1e-16_ohm_m2": 15.7, "lowest_plasma_frequency_eV": 3.19, "highest_plasma_frequency_eV": 3.94, "resistivity_times_mean_free_path_along_best_axis_1e-16_ohm_m2": 12.0, "resistivity_times_mean_free_path_along_worst_axis_1e-16_ohm_m2": 19.6, "spin_polarisation_of_current_percent": 10}, "ground_state": {"method": "r²SCAN", "program": "dft", "energy_above_hull_meV_per_atom": 41, "magnetic_order": "ferrimagnetic"}, "notes_on_the_results": {"notes": ["The plasma frequency is 3.94 eV along b, 3.26 at 19° from the normal to the bc plane and 3.19 at 19° from c, with a root mean square of 3.48.", "The resistivity times λ is 12.0 × 10⁻¹⁶ Ω m² along b, 17.8 at 12° from [101] and 19.6 at 16° from [10−1], with a harmonic mean of 15.7.", "The mean plasma frequency is 2.58 eV for the majority spin and 2.33 eV for the minority spin, which add in squares. In these sums the two spins have 0.22 and 0.29 states per eV and atom, with root-mean-square velocities of 4.05 and 3.17 × 10⁵ m/s. With one relaxation time, the current's spin polarisation is 10%, in favour of the majority spin."]}, "run_times": {"this_property": ["r²SCAN single point with band energies, 7 runs (9 atoms, 675 k-points, spin-polarised): from 27 s (bands at 440 k-points) to 38 s (bands at 320 k-points) on 16 vCPUs, summing to 3.7 min.", "BoltzTraP2, band interpolation and Boltzmann transport, 3 runs (9 atoms, 13 bands): from 9 s (181 irreducible k-points) to 18 s (1,320 irreducible k-points) on 4 vCPUs (AMD EPYC), summing to 36 s.", "Together these used 62 vCPU-minutes."]}}